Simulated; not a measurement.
{"formula": "C8H11N4NaO8", "space_group": "P-1", "property": "refractive index and optical absorption", "method": {"name": "r²SCAN+rVV10 by independent particles, moved to HSE06's gap, without excitons, local fields, phonons or spin–orbit coupling", "program": "dft", "known_error": "In our tests on 54 crystals with direct gaps over 1.2 eV, it missed the refractive index measured below the gap by 3% on average, while Abbe numbers were about a quarter too high, and absorption near the edge was often only half the measured."}, "notes": ["Local fields would lower the index and the absorption most for light polarised perpendicular to its chains.", "The onsets share the error of HSE06's gap. In our tests on 150 semiconductors to which it gave 1 to 4 eV, HSE06 missed the measured gap by 0.3 eV on average, and was up to about 1 eV too narrow in ionic ones.", "Coordinates of k are in the reciprocal axes of the conventional cell.", "The remaining notes are on the crystal's structure and ground state.", "The gap in r²SCAN+rVV10 is typically 20 to 30% too narrow, by our tests."], "caution": "Some of these results are doubtful; see the notes after them.", "values": {"refractive_index_at_long_wavelengths": 1.68, "electronic_permittivity": 2.83, "refractive_index_at_589_nm": 1.71, "refractive_index_at_589_nm_by_polarisation": {"at 4° from a": 1.49, "at 23° from b": 1.8, "at 39° from c": 1.83}, "birefringence_at_long_wavelengths": 0.308, "birefringence_at_589_nm": 0.34, "abbe_number": 30, "onset_of_direct_absorption_at_1_per_μm_eV": 4.0, "onset_above_band_gap_eV": 0.1, "onset_of_direct_absorption_at_10_per_μm_eV": 4.96, "direct_absorption_at_589_nm_per_μm": 0, "efficiency_of_an_ideal_solar_cell_0.5_μm_thick_by_direct_absorption_percent": 0.0}, "structure": {"cell": {"a": 6.199, "b": 9.848, "c": 10.273, "alpha": 69.93, "beta": 80.61, "gamma": 80.77}, "sites": [["Na", "2i", 0.1722, 0.3441, 0.0928], ["C", "2i", 0.1961, 0.1296, 0.8928], ["C", "2i", 0.2325, 0.697, 0.4566], ["C", "2i", 0.2343, 0.5458, 0.5192], ["C", "2i", 0.2728, 0.7575, 0.3116], ["C", "2i", 0.2857, 0.0984, 0.665], ["C", "2i", 0.3107, 0.516, 0.2898], ["C", "2i", 0.3252, 0.9379, 0.7338], ["C", "2i", 0.3541, 0.8897, 0.8845], ["O", "2i", 0.1242, 0.1375, 0.3027], ["O", "2i", 0.1195, 0.2083, 0.9622], ["O", "2i", 0.1953, 0.5513, 0.8815], ["O", "2i", 0.2028, 0.4773, 0.6484], ["O", "2i", 0.2782, 0.8919, 0.2422], ["O", "2i", 0.3066, 0.1544, 0.5374], ["O", "2i", 0.3441, 0.4362, 0.2169], ["O", "2i", 0.441, 0.7683, 0.9461], ["N", "2i", 0.2169, 0.1815, 0.7493], ["N", "2i", 0.2696, 0.9854, 0.9546], ["N", "2i", 0.2741, 0.4628, 0.4311], ["N", "2i", 0.3101, 0.6629, 0.2347], ["H", "2i", 0.1723, 0.1412, 0.3864], ["H", "2i", 0.1842, 0.0413, 0.2954], ["H", "2i", 0.2019, 0.5289, 0.7947], ["H", "2i", 0.1948, 0.2953, 0.7054], ["H", "2i", 0.1776, 0.8921, 0.7259], ["H", "2i", 0.2022, 0.7661, 0.5212], ["H", "2i", 0.2723, 0.9509, 0.0626], ["H", "2i", 0.2792, 0.3518, 0.4731], ["H", "2i", 0.335, 0.5873, 0.8739], ["H", "2i", 0.3505, 0.7031, 0.1287], ["H", "2i", 0.4625, 0.8908, 0.6761]], "relaxed_in": "r²SCAN+rVV10", "starting_structure": "a measured one from the Crystallography Open Database"}, "ground_state": {"method": "r²SCAN+rVV10", "program": "dft", "energy_above_hull_meV_per_atom": 78, "magnetic_order": "none"}, "notes_on_the_results": {"notes": ["Every transition is moved up by 0.87 eV, which makes the least direct gap 3.98 eV, as in HSE06. The band gap in HSE06 is 3.89 eV, and without phonons nothing is absorbed between the two.", "The transition across r²SCAN+rVV10's least direct gap, at a point near k = (0.29, −0.01, 0.25), is weak: its Kane energy 2|p|²/m is 0.02 eV, as a mean over polarisations. The first transition at that point whose mean Kane energy is 1 eV or more lies 1.32 eV higher.", "Some polarisation reaches 1 per μm at 3.98 eV, but from 4.41 to 4.91 eV none does, and only at 5.17 eV do they all. The first polarisation lies at 52° from c and the last at 35° from b, 77° apart. In between, the strongest absorption falls back to 0.00 per μm, at 4.57 eV.", "Up to 11 eV, the mean ε₂, smoothed by 0.1 eV, has peaks of 2.5 at 5.5 eV, 2.7 at 6.2 eV, 2.8 at 7.5 eV and 1.2 at 9.0 eV.", "A weaker band lies below the main absorption, and the onset at 1 per μm may be either's.", "The remaining notes are on the crystal's structure and ground state.", "Its volume ends 5% smaller than in the measured structure from which it began. The calculation leaves out thermal and zero-point expansion."]}, "run_times": {"this_property": ["HSE06 single point with band energies (64 atoms, 12 k-points, bands at 7 k-points): 38 s on 16 vCPUs (AMD EPYC).", "r²SCAN+rVV10 single point with independent-particle optics (64 atoms, 36 k-points, 18-point k-mesh for the optics, 266 bands, k·p interpolation between the k-points): 50 s on 16 vCPUs (AMD EPYC).", "r²SCAN+rVV10 single point with independent-particle optics (64 atoms, 36 k-points, 1 k-point for the optics, 87 empty bands): 38 s on 16 vCPUs (AMD EPYC).", "Together these used 34 vCPU-minutes."]}}